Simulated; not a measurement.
{"material": "amorphous SiO₂/largely crystalline HfO₂ with an oxide layer of 75% Zr and 25% Na", "family": "dipole layers between amorphous silica and largely crystalline hafnia", "design": {"dopant": "Zr", "codopant": "Na", "share": 25}, "added_cations_1e14_per_cm2": {"Na": 1.81, "Zr": 5.44}, "method": "Learned potentials made this structure. NEP89 quenched the two films, and PET-MAD relaxed them, and then, with every mass set to 25 u, melted the middle of the stack at 5000 K, held it at 3200 K for 4.5 ps, cooled it to 1400 K in 9 ps and then to 100 K, and relaxed it. r²SCAN at 500 eV (PAW, Γ point, dipole correction) then relaxed it for up to 12 steps, towards 0.12 eV/Å. Atoms tagged 0 stayed where the potentials put them, and those tagged 2 moved as one body. The undoped stacks' and crystalline oxides' values were calculated beforehand in the DFT code, with the same PAW files. A threshold shift is the vacuum step of a blank, which is the same stack with a layer of HfO₂, less this stack's.", "check_against_measurements": "This method missed its check: for six elements, differences between mean shifts were 0.32 V off, where 0.25 was allowed and predicting no change gives 0.44. That supports a large change's direction, and not its size. The other quantities are unchecked. No measured shift was compared for Na. No measured shift was compared for Zr.", "limits": "There is no silicon channel, gate metal or fixed charge, and the layer was put at the interface by hand. The potentials have no explicit long-range electrostatics. PET-MAD's energies favour large dipoles more than r²SCAN's do, so it probably exaggerates differences between layers. The slab's free faces can set its gap. The melt's height is fixed by an assumed volume for each oxide, which the added thickness mostly repeats.", "note": "This is one small glass. Its step scatters from glass to glass by 0.6 to 1.2 V, depending on the layer, so only the mean of many is a prediction. A state's shares are as the DFT code divides it among the atoms, and another division would give other shares.", "zero_of_the_shifts": "The blank only adds HfO₂ to HfO₂, which should shift nothing, yet its vacuum step lies 0.26 ± 0.05 V from that of the stack with no layer, for an unknown cause. So the zero of these shifts is unsure by about that much, and those from the blank were mostly more negative than the measured ones.", "threshold_shift_of_all_cells_V": {"mean": -0.462, "standard_error": 0.076, "cells": 128, "mean_from_the_stack_with_no_layer": -0.198}, "r2SCAN": {"vacuum_step_hafnia_less_silica_eV": -1.591, "slab_gap_eV": 4.047, "highest_filled_state_shares": {"O": 0.95, "Si": 0.02, "Hf": 0.0, "Zr": 0.03, "Na": 0.0}, "lowest_empty_state_shares": {"O": 0.43, "Si": 0.0, "Hf": 0.46, "Zr": 0.11, "Na": 0.0}, "threshold_shift_V": -0.026, "largest_force_left_eV_per_angstrom": 0.147, "dopants": {"Na": {"effective_coordination_number": 4.41, "oxygen_bond_angstrom": 2.404, "share_of_its_oxygens_on_Si": 0.7, "share_of_its_oxygens_on_Hf": 0.1}, "Zr": {"effective_coordination_number": 4.43, "oxygen_bond_angstrom": 2.031, "share_of_its_oxygens_on_Si": 0.52, "share_of_its_oxygens_on_Hf": 0.35}}, "Si_O_Si_bridges": 42, "oxygens_on_one_Si": 12, "O_O_bonds": 0}, "structure_from_the_learned_potentials": {"cell_angstrom": [10.5, 10.5, 29.0], "elements": "O O O O Si O Si O O O O O Si O O Si Si Si O Si Si O O O Si O Si O O Si O O O Si O O O O O Si Si O O Si O O O O O Si Si O O O O O O Si Si O Si O O O Si Si O O Si O O Si O O Hf Hf O O O O O O O O O Hf Hf O Hf O Hf Hf Hf Hf O O Hf O Hf O O O O O O O O Hf Hf O Hf Hf Hf O O O Hf O O O O O O Hf O Hf O O O O O O Hf Hf O O O Hf O O O O Hf Hf O O O O O O Zr Zr Zr Zr Zr O O Na Zr O O O O Na O", "tags": "101100001101111010111001000011101101111100010001011101000000111001010010112112121122211212111222212212111212222211222221211211111212212111122212111111111111111111111", "positions_angstrom": [[2.971, 8.167, 10.065], [8.443, 6.073, 7.813], [5.169, 7.859, 14.74], [4.488, 2.047, 12.557], [9.724, 2.888, 8.295], [2.887, 0.908, 7.999], [4.263, 3.494, 6.967], [10.034, 6.24, 5.803], [0.714, 9.266, 10.17], [2.716, 3.912, 12.438], [4.219, 4.968, 6.3], [8.503, 6.284, 10.47], [3.562, 1.77, 9.218], [5.418, 7.034, 10.164], [10.108, 5.375, 16.389], [7.697, 0.242, 5.824], [2.994, 2.332, 12.119], [8.454, 5.959, 6.18], [5.694, 10.205, 12.027], [1.304, 7.012, 13.435], [3.502, 5.278, 12.162], [3.634, 6.554, 8.162], [2.22, 6.694, 5.997], [9.132, 2.03, 9.555], [1.938, 1.7, 6.913], [7.77, 4.581, 5.59], [6.352, 8.117, 6.084], [4.83, 7.526, 5.94], [8.993, 4.128, 14.39], [5.976, 0.402, 10.626], [7.525, 4.11, 9.652], [3.028, 2.708, 6.211], [8.922, 8.794, 8.999], [8.666, 5.285, 9.225], [8.655, 2.882, 7.107], [6.892, 1.731, 10.885], [5.09, 5.328, 12.499], [2.794, 6.33, 13.259], [2.687, 2.041, 10.534], [8.033, 2.781, 10.505], [7.491, 9.409, 8.467], [9.236, 10.458, 5.381], [0.541, 7.594, 7.898], [0.833, 1.65, 14.14], [6.641, 9.567, 5.352], [3.904, 3.24, 8.559], [10.012, 4.357, 8.929], [6.83, 9.792, 9.846], [6.643, 8.289, 7.667], [3.874, 6.875, 9.722], [8.618, 2.868, 13.474], [2.708, 9.326, 12.373], [7.672, 0.173, 7.458], [1.012, 0.424, 15.148], [0.144, 10.117, 7.666], [0.609, 8.67, 5.497], [5.844, 3.1, 6.796], [0.024, 8.908, 8.746], [0.727, 7.261, 6.298], [7.322, 1.73, 5.272], [9.409, 5.581, 14.898], [1.812, 1.53, 12.881], [3.229, 5.685, 10.628], [1.306, 0.767, 5.74], [0.179, 10.134, 6.035], [1.902, 8.649, 11.175], [0.671, 2.4, 7.713], [7.173, 2.385, 13.911], [3.73, 6.478, 6.564], [7.495, 7.1, 5.538], [4.816, 0.859, 9.626], [7.357, 3.101, 6.178], [9.638, 7.082, 18.482], [2.284, 8.894, 19.917], [7.385, 7.128, 23.3], [1.169, 3.547, 19.668], [3.124, 9.029, 16.248], [8.533, 1.879, 23.728], [7.129, 10.023, 14.564], [8.859, 3.63, 21.915], [7.386, 5.548, 19.329], [10.204, 8.984, 20.037], [3.283, 5.375, 23.725], [0.885, 3.626, 21.722], [0.846, 8.878, 23.68], [1.1, 0.084, 19.637], [8.92, 1.794, 18.497], [8.534, 8.877, 23.728], [6.392, 3.653, 19.558], [6.134, 3.631, 21.715], [3.53, 8.958, 18.236], [3.725, 1.769, 18.506], [0.894, 7.288, 19.559], [7.385, 3.629, 23.301], [3.289, 8.882, 23.724], [6.092, 8.88, 23.669], [4.725, 8.881, 22.194], [2.365, 0.252, 18.022], [9.976, 8.879, 22.206], [3.288, 1.879, 23.724], [4.896, 0.129, 18.13], [3.604, 3.629, 21.907], [7.513, 1.883, 19.935], [7.068, 7.962, 17.447], [4.322, 0.3, 14.676], [3.609, 7.129, 21.915], [7.876, 3.484, 18.011], [4.724, 1.881, 22.194], [7.388, 0.128, 23.301], [0.844, 1.88, 23.682], [9.976, 1.88, 22.207], [2.138, 3.627, 23.305], [6.345, 0.089, 19.596], [2.316, 1.857, 19.985], [8.857, 7.132, 21.91], [6.088, 5.38, 23.672], [2.138, 7.129, 23.305], [6.135, 7.127, 21.713], [0.887, 7.132, 21.721], [4.969, 5.305, 20.018], [3.608, 0.132, 21.908], [10.447, 3.458, 18.009], [2.975, 5.327, 16.364], [2.143, 0.128, 23.306], [1.539, 7.977, 17.794], [6.225, 7.29, 19.386], [7.706, 0.258, 18.025], [10.254, 1.88, 20.059], [5.009, 1.882, 20.065], [0.84, 5.383, 23.673], [4.962, 8.89, 19.989], [8.53, 5.382, 23.724], [4.722, 5.378, 22.196], [3.781, 5.216, 18.256], [6.092, 1.882, 23.668], [7.478, 8.854, 19.814], [10.186, 5.138, 20.029], [9.11, 5.157, 18.305], [9.491, 8.775, 16.238], [8.861, 0.129, 21.915], [0.887, 0.128, 21.725], [6.136, 0.128, 21.715], [8.797, 8.95, 18.154], [9.972, 5.382, 22.2], [10.265, 0.125, 18.031], [0.15, 6.012, 13.938], [4.99, 3.525, 18.072], [4.538, 7.092, 18.115], [9.79, 1.758, 13.644], [8.135, 6.482, 15.072], [3.598, 9.054, 14.313], [5.868, 0.892, 13.625], [6.669, 6.329, 11.545], [0.919, 9.306, 16.265], [7.076, 8.224, 15.185], [2.104, 5.477, 19.346], [2.467, 3.357, 17.953], [9.11, 8.345, 11.496], [1.354, 4.212, 16.419], [8.611, 3.367, 11.902], [7.25, 7.586, 12.773], [0.901, 7.546, 11.945], [1.246, 3.004, 14.967], [4.66, 5.665, 14.796], [1.485, 8.175, 14.536]]}, "structure_after_r2SCAN": {"cell_angstrom": [10.5, 10.5, 29.0], "elements": "O O O O Si O Si O O O O O Si O O Si Si Si O Si Si O O O Si O Si O O Si O O O Si O O O O O Si Si O O Si O O O O O Si Si O O O O O O Si Si O Si O O O Si Si O O Si O O Si O O Hf Hf O O O O O O O O O Hf Hf O Hf O Hf Hf Hf Hf O O Hf O Hf O O O O O O O O Hf Hf O Hf Hf Hf O O O Hf O O O O O O Hf O Hf O O O O O O Hf Hf O O O Hf O O O O Hf Hf O O O O O O Zr Zr Zr Zr Zr O O Na Zr O O O O Na O", "tags": "101100001101111010111001000011101101111100010001011101000000111001010010112112121122211212111222212212111212222211222221211211111212212111122212111111111111111111111", "positions_angstrom": [[2.902, 8.07, 10.108], [8.443, 6.073, 7.813], [4.829, 7.818, 14.507], [4.393, 2.011, 12.565], [9.724, 2.888, 8.295], [2.887, 0.908, 7.999], [4.263, 3.494, 6.967], [10.034, 6.24, 5.803], [0.679, 9.287, 10.161], [2.573, 3.798, 12.388], [4.219, 4.968, 6.3], [8.367, 6.232, 10.49], [3.588, 1.759, 9.188], [5.35, 6.94, 10.205], [9.601, 5.363, 16.217], [7.697, 0.242, 5.824], [2.908, 2.24, 12.062], [8.454, 5.959, 6.18], [5.581, 10.205, 11.997], [0.968, 6.773, 13.259], [3.339, 5.178, 12.12], [3.634, 6.554, 8.162], [2.22, 6.694, 5.997], [9.166, 2.009, 9.561], [1.938, 1.7, 6.913], [7.77, 4.581, 5.59], [6.352, 8.117, 6.084], [4.83, 7.526, 5.94], [9.152, 3.704, 14.503], [5.969, 0.386, 10.614], [7.532, 4.041, 9.639], [3.028, 2.708, 6.211], [8.919, 8.776, 8.978], [8.633, 5.262, 9.224], [8.655, 2.882, 7.107], [6.903, 1.691, 10.884], [4.907, 5.318, 12.527], [2.491, 6.162, 13.166], [2.679, 1.983, 10.475], [8.048, 2.733, 10.505], [7.491, 9.409, 8.467], [9.236, 10.458, 5.381], [0.541, 7.594, 7.898], [0.752, 1.285, 13.964], [6.641, 9.567, 5.352], [3.904, 3.24, 8.559], [10.012, 4.357, 8.929], [6.85, 9.763, 9.87], [6.643, 8.289, 7.667], [3.809, 6.791, 9.733], [8.59, 2.589, 13.442], [2.459, 9.223, 12.384], [7.672, 0.173, 7.458], [0.944, -0.06, 14.799], [0.144, 10.117, 7.666], [0.609, 8.67, 5.497], [5.844, 3.1, 6.796], [0.024, 8.908, 8.746], [0.727, 7.261, 6.298], [7.322, 1.73, 5.272], [9.045, 5.333, 14.665], [1.722, 1.356, 12.704], [3.14, 5.567, 10.569], [1.306, 0.767, 5.74], [0.179, 10.134, 6.035], [1.761, 8.53, 11.146], [0.671, 2.4, 7.713], [7.132, 2.195, 13.917], [3.73, 6.478, 6.564], [7.495, 7.1, 5.538], [4.862, 0.865, 9.565], [7.357, 3.101, 6.178], [9.004, 6.822, 18.336], [1.606, 8.635, 19.726], [6.698, 6.849, 23.044], [0.459, 3.277, 19.407], [2.646, 8.716, 16.13], [7.846, 1.6, 23.471], [6.849, 9.878, 14.577], [8.172, 3.351, 21.658], [6.738, 5.26, 19.118], [9.527, 8.752, 19.779], [2.596, 5.096, 23.469], [0.198, 3.347, 21.466], [0.159, 8.599, 23.424], [0.414, -0.173, 19.374], [8.229, 1.527, 18.196], [7.847, 8.598, 23.472], [5.713, 3.386, 19.298], [5.446, 3.352, 21.459], [2.921, 8.683, 18.099], [3.043, 1.509, 18.255], [0.26, 7.027, 19.34], [6.698, 3.35, 23.045], [2.602, 8.603, 23.468], [5.405, 8.601, 23.413], [4.037, 8.602, 21.938], [1.713, -0.053, 17.79], [9.289, 8.6, 21.949], [2.601, 1.6, 23.468], [4.241, -0.135, 17.93], [2.917, 3.35, 21.651], [6.839, 1.614, 19.655], [6.569, 7.524, 17.173], [4.08, 0.238, 14.688], [2.922, 6.85, 21.658], [7.198, 3.235, 17.755], [4.037, 1.602, 21.938], [6.701, -0.152, 23.045], [0.157, 1.601, 23.426], [9.289, 1.601, 21.95], [1.451, 3.348, 23.048], [5.695, -0.18, 19.35], [1.628, 1.584, 19.726], [8.17, 6.853, 21.653], [5.401, 5.101, 23.416], [1.451, 6.85, 23.049], [5.448, 6.848, 21.457], [0.2, 6.853, 21.465], [4.303, 5.017, 19.777], [2.921, -0.148, 21.652], [9.763, 3.22, 17.691], [2.272, 5.094, 16.182], [1.456, -0.151, 23.05], [0.938, 7.696, 17.579], [5.608, 6.984, 19.118], [7.054, -0.042, 17.782], [9.558, 1.608, 19.77], [4.326, 1.625, 19.811], [0.153, 5.104, 23.417], [4.318, 8.598, 19.755], [7.843, 5.102, 23.468], [4.035, 5.099, 21.94], [3.077, 4.95, 18.054], [5.405, 1.603, 23.412], [6.816, 8.571, 19.526], [9.474, 4.807, 19.766], [8.445, 4.924, 18.029], [8.931, 8.412, 15.963], [8.174, -0.15, 21.659], [0.2, -0.151, 21.469], [5.449, -0.151, 21.459], [8.174, 8.664, 17.9], [9.285, 5.103, 21.944], [9.622, -0.143, 17.717], [-0.245, 5.771, 13.65], [4.306, 3.269, 17.819], [3.914, 6.802, 17.886], [9.695, 1.406, 13.488], [7.616, 5.969, 14.51], [3.236, 9.045, 14.293], [5.678, 0.798, 13.661], [6.549, 6.271, 11.622], [0.395, 8.964, 16.047], [6.796, 7.997, 14.853], [1.426, 5.225, 19.176], [1.782, 3.133, 17.758], [8.909, 8.406, 11.348], [0.697, 3.917, 16.139], [8.596, 3.274, 11.945], [7.091, 7.723, 12.676], [0.709, 7.387, 11.766], [1.164, 2.506, 14.947], [4.101, 5.719, 14.871], [1.014, 7.874, 14.406]]}, "run_times": ["melt and quench of 2 cells with the learned potential PET-MAD, 64 runs (165 atoms): 2,110 to 6,546 s each on 4 vCPUs (AMD EPYC, Intel Xeon).", "r²SCAN relaxation, 128 runs (165 atoms): 109 to 1,124 s each on 16 vCPUs (AMD EPYC, Intel Xeon).", "HSE06 single point, 4 runs (165 atoms): 453 to 757 s each on 16 vCPUs (AMD EPYC)."]}